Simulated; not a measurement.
{"formula": "Gd3NbO7", "space_group": "Pnma", "property": "refractive index and optical absorption", "method": {"name": "r²SCAN by independent particles, moved to HSE06's gap, without excitons, local fields, phonons or spin–orbit coupling", "program": "dft", "known_error": "We have no test on magnets, and in our tests on 54 other crystals with direct gaps over 1.2 eV, it missed the refractive index measured below the gap by 3% on average."}, "notes": ["In a magnet one shift for all transitions is crude, and those within an ion's own shell, which colour many such crystals, are missing. r²SCAN misplaces the f levels of Gd, so the transitions from or to them are unreliable.", "The onsets share the error of HSE06's gap. In our tests on 35 oxides of early transition metals to which it gave over 4 eV, HSE06's gap was always wider than the measured one, mostly an edge of absorption, by 1.0 eV on average.", "The remaining notes are on the crystal's structure and ground state.", "In a wide-gap oxide of Ti, V, Nb, Ta, Mo or W, the gap in r²SCAN is typically 0 to 15% below the measured edge of absorption, by our tests.", "r²SCAN can choose the wrong magnetic order, or give one to a crystal that really has none."], "caution": "The crystal's structure or ground state is in some doubt; see the notes after the results.", "structure": {"cell": {"a": 7.479, "b": 10.679, "c": 7.543}, "sites": [["Gd", "4c", 0.0138, 0.25, 0.2066], ["Gd", "8d", 0.2495, 0.5227, 0.0399], ["Nb", "4c", 0.0037, 0.25, 0.7471], ["O", "4c", 0.2479, 0.25, 0.6652], ["O", "8d", 0.0376, 0.126, 0.9521], ["O", "8d", 0.0431, 0.6121, 0.4087], ["O", "8d", 0.2428, 0.6169, 0.7706]], "relaxed_in": "r²SCAN", "starting_structure": "a calculated one from the Materials Project"}, "values": {"refractive_index_at_long_wavelengths": 2.09, "electronic_permittivity": 4.35, "refractive_index_at_589_nm": 2.13, "refractive_index_at_589_nm_by_polarisation": {"along a": 2.1, "along b": 2.17, "along c": 2.13}, "birefringence_at_long_wavelengths": 0.056, "birefringence_at_589_nm": 0.063, "abbe_number": 33, "onset_of_direct_absorption_at_1_per_μm_eV": 4.73, "onset_above_band_gap_eV": 0.34, "onset_of_direct_absorption_at_10_per_μm_eV": 5.24, "direct_absorption_at_589_nm_per_μm": 0, "efficiency_of_an_ideal_solar_cell_0.5_μm_thick_by_direct_absorption_percent": 0.0}, "ground_state": {"method": "r²SCAN", "program": "dft", "energy_above_hull_meV_per_atom": 6, "magnetic_order": "antiferromagnetic", "kind_of_order_is_decided_in_this_method": false}, "notes_on_the_results": {"notes": ["Every transition is moved up by 1.15 eV, which makes the least direct gap 4.39 eV, as in HSE06. That is also its band gap.", "The transition across r²SCAN's least direct gap, at Γ, is forbidden or nearly so: its Kane energy 2|p|²/m is under 0.01 eV. The first transition at that point whose mean Kane energy is 1 eV or more lies 0.91 eV higher.", "Direct absorption that is under 1 per μm, but can still matter in a thick piece, begins at the least direct gap of 4.39 eV.", "Some polarisation reaches 1 per μm at 4.62 eV, and at 4.77 eV all of them do, a spread of 0.15 eV. By axis, it is first reached at 4.62 eV along a, 4.77 eV along b and 4.70 eV along c.", "Up to 11 eV, the mean ε₂, smoothed by 0.1 eV, has a peak of 4.7 at 6.4 eV.", "The remaining notes are on the crystal's structure and ground state.", "The crystal lies 6 meV per atom above another structure of this formula, one from the Materials Project in space group C222_1.", "The magnetic order is undecided, since the lowest states are too close to rank with confidence.", "The gap depends on the order: in r²SCAN and on the same k-points, another state, with a net moment of 7.0 μB per formula unit, has a gap that is 0.12 eV narrower."]}, "run_times": {"this_property": ["HSE06 single point with band energies (44 atoms, 8 k-points, bands at 4 k-points, spin-polarised): 64 s on 32 vCPUs (AMD EPYC).", "r²SCAN single point with independent-particle optics (44 atoms, 72 k-points, 36-point k-mesh for the optics, 512 bands, k·p interpolation between the k-points, spin-polarised): 4.8 min on 16 vCPUs (AMD EPYC).", "r²SCAN single point with independent-particle optics (44 atoms, 72 k-points, 1 k-point for the optics, 232 empty bands, spin-polarised): 4.0 min on 16 vCPUs (AMD EPYC).", "Together these used 2.9 vCPU-hours."]}}